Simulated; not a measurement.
{"formula": "Cs2AgNbS4", "space_group": "Fddd", "property": "Bader charges", "method": {"name": "r²SCAN+rVV10, with Bader's analysis of the density", "program": "our DFT code", "known_error": "In our tests on over 100 crystals, our DFT code's and VASP's mean charges of an element differed by 0.01 e in the median, and by about 0.3 e at most, in perchlorates, where our DFT code's match a calculation with all the electrons."}, "notes": ["A Bader charge is not an oxidation state: in a salt it's usually smaller, and in an alloy it also counts how the atoms share the space.", "Our own script averages the atoms' charges, and gives any maximum of the density on a bond between two like atoms of a non-metal or metalloid to those atoms.", "The remaining notes are on the crystal's structure and ground state.", "A crystal with this formula and space group has been made, but this one began from another, predicted structure, and needn't have the same arrangement of atoms.", "r²SCAN+rVV10 puts Cu's and Ag's filled d levels too high, so such a compound's gap is typically 0.6 to 1.1 eV too narrow, and can close."], "values": {"mean_charges_e": {"Cs": 0.83, "Ag": 0.29, "Nb": 1.88, "S": -0.96}, "mean_basin_volumes_Å3": {"Cs": 39.1, "Ag": 21.5, "Nb": 13.9, "S": 34.1}}, "structure": {"origin_choice": 2, "cell": {"a": 5.901, "b": 13.972, "c": 24.26}, "sites": [["Cs", "16g", 0.125, 0.125, 0.3005], ["Ag", "8a", 0.125, 0.125, 0.125], ["Nb", "8b", 0.125, 0.125, 0.625], ["S", "32h", 0.0942, 0.2771, 0.8207]], "relaxed_in": "r²SCAN+rVV10", "starting_structure": "a calculated one from the Alexandria database"}, "ground_state": {"method": "r²SCAN+rVV10", "program": "our DFT code", "energy_above_hull_meV_per_atom": 12, "magnetic_order": "none"}, "notes_on_the_results": {"notes": ["The remaining notes are on the crystal's structure and ground state.", "The crystal lies 12 meV per atom above another structure of this formula, a measured one (COD 4027803) in space group Fddd too but with its atoms arranged differently."]}, "run_times": {"this_property": ["Our DFT code, r²SCAN+rVV10 single point with Bader charges (16 atoms, 80 k-points): 25 s on 16 vCPUs (Intel Xeon)."]}}